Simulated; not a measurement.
{"series": "Ions by the loss of F from WH2Fₙ, in the gas", "what_changes": "the number of F ligands, n", "about": "These values are gathered from the members' own records, and the series may have further members that aren't given here. A pair of members is compared in the methods that have both. The methods disagree on it if two put it in opposite orders, each by more than any stated margin, and it's otherwise too close to tell if one is within that margin. Signs are counted likewise. A percentage is null where the mean size is within the margin. Agreement between methods doesn't show that they're right.", "quantities": [{"quantity": "the threshold at 0 K of dissociative attachment, with the electron on what is lost, in eV", "methods_and_checks": ["A threshold is the least energy that an electron has to bring for the parts at rest, with no barrier or resonance calculated, and a negative one means that the step gives out energy. Single points in PySCF, in a triple-zeta basis with diffuse functions (quadruple zeta for CCSD(T)), on ωB97X-D3(BJ) structures, with a shared spin–orbit shift and, unless the value is vertical, zero-point energy. A member may never have been made. Each ion has the lowest form that any start reached. Other isomers weren't searched for, and may lie lower. Thresholds of attachment aren't checked against measurements."], "members": [{"member": "e⁻ + WH2F → WH2 + F⁻", "ωB97M-V": 2.53, "PBE0-D3(BJ)": 2.45, "r²SCAN-D4": 2.57, "B2GP-PLYP-D3(BJ)": 2.5, "CCSD(T)": 2.44}, {"member": "e⁻ + WH2F2 → WH2F + F⁻", "note": "The singlet of WH2F2 lies too close to its triplet to be sure of its spin.", "ωB97M-V": 2.5, "PBE0-D3(BJ)": 2.46, "r²SCAN-D4": 2.6, "B2GP-PLYP-D3(BJ)": 2.48, "CCSD(T)": 2.43}, {"member": "e⁻ + WH2F3 → WH2F2 + F⁻", "note": "The singlet of WH2F2 lies too close to its triplet to be sure of its spin.", "ωB97M-V": 1.37, "PBE0-D3(BJ)": 1.46, "r²SCAN-D4": 1.64, "B2GP-PLYP-D3(BJ)": 1.41, "CCSD(T)": 1.39}, {"member": "e⁻ + WH2F4 → WH2F3 + F⁻", "ωB97M-V": 1.45, "PBE0-D3(BJ)": 1.56, "r²SCAN-D4": 1.84, "B2GP-PLYP-D3(BJ)": 1.51, "CCSD(T)": 1.48}], "agreement": {"margin": 0.05, "all methods": {"on_each_member's_sign": {"agree": 4, "disagree": 0}, "on_each_pair's_order": {"agree": 5, "disagree": 0, "too_close_to_tell": 1}}, "PBE0-D3(BJ) against ωB97M-V": {"on_each_member's_sign": {"agree": 4, "disagree": 0}, "on_each_pair's_order": {"agree": 5, "disagree": 0, "too_close_to_tell": 1}, "mean_difference": 0.02, "mean_absolute_difference_as_percent_of_the_mean_size": 4.1, "mean_absolute_difference_in_changes_between_members_as_percent_of_their_mean_size": 15.5}, "r²SCAN-D4 against ωB97M-V": {"on_each_member's_sign": {"agree": 4, "disagree": 0}, "on_each_pair's_order": {"agree": 5, "disagree": 0, "too_close_to_tell": 1}, "mean_difference": 0.2, "mean_absolute_difference_as_percent_of_the_mean_size": 10.2, "mean_absolute_difference_in_changes_between_members_as_percent_of_their_mean_size": 26.9}, "B2GP-PLYP-D3(BJ) against ωB97M-V": {"on_each_member's_sign": {"agree": 4, "disagree": 0}, "on_each_pair's_order": {"agree": 5, "disagree": 0, "too_close_to_tell": 1}, "mean_difference": 0.0125, "mean_absolute_difference_as_percent_of_the_mean_size": 1.9, "mean_absolute_difference_in_changes_between_members_as_percent_of_their_mean_size": 7.3}, "CCSD(T) against ωB97M-V": {"on_each_member's_sign": {"agree": 4, "disagree": 0}, "on_each_pair's_order": {"agree": 5, "disagree": 0, "too_close_to_tell": 1}, "mean_difference": -0.0275, "mean_absolute_difference_as_percent_of_the_mean_size": 2.7, "mean_absolute_difference_in_changes_between_members_as_percent_of_their_mean_size": 9.9}}}, {"quantity": "the threshold at 0 K of dissociative ionisation, in eV", "methods_and_checks": ["A threshold is the least energy that an electron has to bring for the parts at rest, with no barrier or resonance calculated, and a negative one means that the step gives out energy. Single points in PySCF, in a triple-zeta basis with diffuse functions (quadruple zeta for CCSD(T)), on ωB97X-D3(BJ) structures, with a shared spin–orbit shift and, unless the value is vertical, zero-point energy. A member may never have been made. Each ion has the lowest form that any start reached. Other isomers weren't searched for, and may lie lower. The check that follows covers only the members that are marked as within it. On 16 measured thresholds of dissociative ionisation (of halomethanes, three hydrides and three carbonyls), ωB97M-V is off by a mean of 0.25 eV (2.1%), which passes the limit of 3% that was set beforehand, as do its trends."], "members": [{"member": "e⁻ + WH2F → WH2⁺ (rearranged) + F + 2 e⁻", "note": "WH2⁺ has 1 new H–H contact at a bonding distance (0.80 Å). So this value isn't comparable with an intact ion's.", "ωB97M-V": 14.18, "PBE0-D3(BJ)": 14.01, "r²SCAN-D4": 14.28, "B2GP-PLYP-D3(BJ)": 14.12, "CCSD(T)": 13.98}, {"member": "e⁻ + WH2F2 → WH2F⁺ + F + 2 e⁻", "note": "The singlet of WH2F2 lies too close to its triplet to be sure of its spin.", "ωB97M-V": 14.34, "PBE0-D3(BJ)": 14.22, "r²SCAN-D4": 14.39, "B2GP-PLYP-D3(BJ)": 14.3, "CCSD(T)": 14.28}, {"member": "e⁻ + WH2F3 → WH2F2⁺ + F + 2 e⁻", "ωB97M-V": 13.02, "PBE0-D3(BJ)": 12.99, "r²SCAN-D4": 13.15, "B2GP-PLYP-D3(BJ)": 13.0, "CCSD(T)": 13.0}, {"member": "e⁻ + WH2F4 → WH2F3⁺ + F + 2 e⁻", "ωB97M-V": 13.46, "PBE0-D3(BJ)": 13.35, "r²SCAN-D4": 13.52, "B2GP-PLYP-D3(BJ)": 13.41, "CCSD(T)": 13.43}], "agreement": {"margin": 0.05, "all methods": {"on_each_member's_sign": {"agree": 4, "disagree": 0}, "on_each_pair's_order": {"agree": 6, "disagree": 0}}, "PBE0-D3(BJ) against ωB97M-V": {"on_each_member's_sign": {"agree": 4, "disagree": 0}, "on_each_pair's_order": {"agree": 6, "disagree": 0}, "mean_difference": -0.107, "mean_absolute_difference_as_percent_of_the_mean_size": 0.8, "mean_absolute_difference_in_changes_between_members_as_percent_of_their_mean_size": 9.2}, "r²SCAN-D4 against ωB97M-V": {"on_each_member's_sign": {"agree": 4, "disagree": 0}, "on_each_pair's_order": {"agree": 6, "disagree": 0}, "mean_difference": 0.085, "mean_absolute_difference_as_percent_of_the_mean_size": 0.6, "mean_absolute_difference_in_changes_between_members_as_percent_of_their_mean_size": 6.0}, "B2GP-PLYP-D3(BJ) against ωB97M-V": {"on_each_member's_sign": {"agree": 4, "disagree": 0}, "on_each_pair's_order": {"agree": 6, "disagree": 0}, "mean_difference": -0.0425, "mean_absolute_difference_as_percent_of_the_mean_size": 0.3, "mean_absolute_difference_in_changes_between_members_as_percent_of_their_mean_size": 2.8}, "CCSD(T) against ωB97M-V": {"on_each_member's_sign": {"agree": 4, "disagree": 0}, "on_each_pair's_order": {"agree": 6, "disagree": 0}, "mean_difference": -0.0775, "mean_absolute_difference_as_percent_of_the_mean_size": 0.6, "mean_absolute_difference_in_changes_between_members_as_percent_of_their_mean_size": 12.2}}}, {"quantity": "the threshold at 0 K of dissociative attachment, with the electron on what remains, in eV", "methods_and_checks": ["A threshold is the least energy that an electron has to bring for the parts at rest, with no barrier or resonance calculated, and a negative one means that the step gives out energy. Single points in PySCF, in a triple-zeta basis with diffuse functions (quadruple zeta for CCSD(T)), on ωB97X-D3(BJ) structures, with a shared spin–orbit shift and, unless the value is vertical, zero-point energy. A member may never have been made. Each ion has the lowest form that any start reached. Other isomers weren't searched for, and may lie lower. Thresholds of attachment aren't checked against measurements."], "members": [{"member": "e⁻ + WH2F → WH2⁻ + F", "ωB97M-V": 5.13, "PBE0-D3(BJ)": 4.92, "r²SCAN-D4": 5.14, "B2GP-PLYP-D3(BJ)": 5.22, "CCSD(T)": 4.99}, {"member": "e⁻ + WH2F2 → WH2F⁻ + F", "note": "The singlet of WH2F2 lies too close to its triplet to be sure of its spin.", "ωB97M-V": 4.83, "PBE0-D3(BJ)": 4.63, "r²SCAN-D4": 4.87, "B2GP-PLYP-D3(BJ)": 4.87, "CCSD(T)": 4.67}, {"member": "e⁻ + WH2F3 → WH2F2⁻ + F", "note": "The doublet of WH2F2⁻ lies too close to its quartet to be sure of its spin.", "ωB97M-V": 3.78, "PBE0-D3(BJ)": 3.76, "r²SCAN-D4": 4.06, "B2GP-PLYP-D3(BJ)": 3.89, "CCSD(T)": 3.75}, {"member": "e⁻ + WH2F4 → WH2F3⁻ + F", "note": "The triplet of WH2F3⁻ lies too close to its singlet to be sure of its spin. In ωB97M-V, WH2F3⁻ is a mixture of spins (⟨S²⟩ is 0.32, against 0.00 for a pure singlet), and no energy is corrected for that.", "ωB97M-V": 2.56, "PBE0-D3(BJ)": 2.73, "r²SCAN-D4": 3.08, "B2GP-PLYP-D3(BJ)": 2.74, "CCSD(T)": 2.55}], "agreement": {"margin": 0.05, "all methods": {"on_each_member's_sign": {"agree": 4, "disagree": 0}, "on_each_pair's_order": {"agree": 6, "disagree": 0}}, "PBE0-D3(BJ) against ωB97M-V": {"on_each_member's_sign": {"agree": 4, "disagree": 0}, "on_each_pair's_order": {"agree": 6, "disagree": 0}, "mean_difference": -0.065, "mean_absolute_difference_as_percent_of_the_mean_size": 3.7, "mean_absolute_difference_in_changes_between_members_as_percent_of_their_mean_size": 15.1}, "r²SCAN-D4 against ωB97M-V": {"on_each_member's_sign": {"agree": 4, "disagree": 0}, "on_each_pair's_order": {"agree": 6, "disagree": 0}, "mean_difference": 0.212, "mean_absolute_difference_as_percent_of_the_mean_size": 5.2, "mean_absolute_difference_in_changes_between_members_as_percent_of_their_mean_size": 20.2}, "B2GP-PLYP-D3(BJ) against ωB97M-V": {"on_each_member's_sign": {"agree": 4, "disagree": 0}, "on_each_pair's_order": {"agree": 6, "disagree": 0}, "mean_difference": 0.105, "mean_absolute_difference_as_percent_of_the_mean_size": 2.6, "mean_absolute_difference_in_changes_between_members_as_percent_of_their_mean_size": 5.0}, "CCSD(T) against ωB97M-V": {"on_each_member's_sign": {"agree": 4, "disagree": 0}, "on_each_pair's_order": {"agree": 6, "disagree": 0}, "mean_difference": -0.085, "mean_absolute_difference_as_percent_of_the_mean_size": 2.1, "mean_absolute_difference_in_changes_between_members_as_percent_of_their_mean_size": 6.4}}}]}